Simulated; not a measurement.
{"material": "amorphous Al₂₉Ti₂₇Zr₂₅Hf₁₉ oxide", "nominal_atomic_percent": {"Al": 10.16, "Hf": 6.65, "O": 64.97, "Ti": 9.46, "Zr": 8.76}, "how_its_cells_were_made": "The learned potential PET-MAD-S 1.6 cooled 6 melts of about 99 atoms (starting temperature 3600 to 4300 K) at 79 to 95 K/ps, with its pressure corrected to DFT's, to 45% of their starting temperature, and then to 300 K in a few ps. VASP, in r²SCAN+rVV10 without spin, then relaxed each glass's atoms and volume at 0 K. Springs kept the hot anions from pairing. So fast a quench leaves more disorder than a real glass has, and the composition may really crystallise or unmix.", "cell": "Number 4 of 6. One cell's values scatter about the glass's.", "atoms_in_the_cell": {"Al": 10, "Hf": 6, "O": 65, "Ti": 10, "Zr": 9}, "structure": {"method": "A learned potential's quench, last relaxed in r²SCAN+rVV10 by our DFT code.", "cubic_cell_side_angstrom": 10.36, "positions_angstrom": {"Al": [[2.62, 8.95, 7.32], [3.15, 8.42, 10.3], [8.35, 3.77, 8.24], [4.74, 7.24, 6.09], [3.24, 6.12, 8.38], [1.29, 0.48, 4.68], [6.63, 1.36, 8.56], [5.78, 6.1, 9.88], [3.78, 1.73, 6.09], [1.2, 9.89, 1.79]], "Hf": [[5.64, 9.99, 6.16], [10.03, 1.27, 9.62], [7.39, 3.13, 0.64], [0.28, 6.16, 8.41], [1.56, 6.18, 1.14], [1.26, 3.31, 6.87]], "O": [[6.62, 3.13, 8.96], [6.09, 10.29, 2.18], [8.18, 1.51, 2.49], [7.1, 1.17, 0.09], [5.69, 4.58, 0.6], [4.61, 7.73, 2.77], [1.1, 1.77, 8.32], [4.84, 4.78, 2.93], [2.21, 6.86, 9.65], [9.28, 5.11, 4.67], [4.71, 5.22, 8.63], [9.72, 2.46, 5.7], [8.59, 1.9, 8.16], [2.75, 4.61, 0.72], [9.89, 9.59, 2.29], [2.93, 3.1, 2.88], [1.18, 7.71, 7.4], [9.92, 6.64, 2.22], [9.39, 7.33, 9.82], [1.5, 4.49, 5.11], [6.9, 9.07, 0.1], [7.25, 0.22, 5.03], [0.37, 4.17, 2.59], [0.53, 1.75, 3.36], [2.1, 10.01, 3.3], [7.07, 6.35, 3.92], [1.81, 9.34, 5.76], [8.74, 8.0, 5.04], [0.18, 5.27, 0.02], [6.4, 8.0, 6.36], [6.89, 6.66, 1.1], [1.99, 5.09, 7.72], [4.62, 7.37, 0.1], [7.23, 3.07, 4.39], [3.74, 0.13, 7.11], [1.24, 1.01, 0.76], [2.04, 1.77, 5.63], [9.56, 9.6, 7.47], [5.86, 1.81, 6.91], [3.36, 2.7, 7.68], [10.01, 4.26, 7.81], [0.68, 7.5, 4.37], [3.23, 6.6, 5.26], [6.84, 6.93, 8.75], [9.17, 9.97, 10.2], [5.45, 5.62, 5.92], [7.45, 4.51, 6.93], [8.02, 4.44, 2.13], [8.15, 4.77, 9.8], [9.17, 6.95, 7.21], [4.28, 3.39, 5.54], [4.71, 0.92, 4.74], [9.4, 2.68, 0.37], [4.14, 9.67, 0.84], [2.46, 9.53, 9.05], [10.03, 10.18, 5.05], [2.28, 6.07, 3.02], [1.92, 8.3, 1.33], [7.68, 8.58, 2.47], [5.05, 0.77, 9.22], [3.83, 7.61, 7.59], [7.08, 10.16, 7.74], [4.37, 8.74, 5.16], [5.68, 2.42, 1.86], [3.68, 2.1, 0.42]], "Ti": [[6.51, 5.5, 2.52], [8.06, 10.16, 1.4], [4.16, 3.73, 1.37], [5.19, 0.84, 0.7], [8.88, 5.99, 0.6], [10.34, 8.47, 6.14], [5.68, 8.4, 1.5], [9.23, 8.16, 3.28], [1.37, 2.67, 2.11], [0.5, 5.63, 4.01]], "Zr": [[7.96, 8.51, 8.78], [3.04, 1.19, 8.99], [5.49, 3.91, 7.18], [2.87, 8.12, 3.89], [3.5, 4.81, 4.43], [7.58, 6.35, 5.91], [8.73, 0.74, 6.32], [6.3, 1.51, 3.66], [9.13, 3.11, 3.82]]}}, "density": {"method": "The volume that VASP's r²SCAN+rVV10 gave after the learned potential's quench.", "known_error": "It was 4% from the measured density (root mean square) in 45 oxide glasses and dense films.", "g_per_cm3": 5.5}, "thermal_conductivity": {"method": "Calculated by the harmonic theory of Allen and Feldman, in r²SCAN+rVV10 without spin, by our plane-wave PAW DFT code. That relaxed the cell's atoms again at its volume, to 0.003 eV/Å, and found its force constants by perturbation theory, at 500 eV and Γ. They were interpolated to 4×4×4 wavevectors, with the long-ranged forces of the Born charges. A mode's diffusivity sums its couplings to the others by the heat flux, and we gave that sum's delta function a Gaussian's standard deviation of 1.3 meV, which is four spacings of the lower half of the modes. The modes have Bose–Einstein statistics, and the structure is frozen at every temperature. Anharmonicity, the long free paths of sound waves, any electrons' heat and a film's interfaces are left out.", "known_error": "It usually reads low, and it failed its check on films. For about 55 bulk oxide glasses at room temperature, it gave a median 0.8 of the measured value, and 0.65 to 1.1 for eight in ten. About a quarter of those were measured as diffusivities, which we multiplied by our own heat capacities. For 19 oxide and nitride films the median was 0.8 too, but that range was 0.5 to 1.6, and it predicted the changes between one laboratory's films no better than assuming none. In–Zn and In–Ga–Zn oxides read 0.45 to 0.75, and no oxide of Hf or Zr could be checked. Other temperatures are nearly unchecked, and the cold values can be much lower still, as Si₃N₄'s was at 100 K.", "at_300_k_w_per_m_k": 1.05, "along_x_y_and_z_at_300_k_w_per_m_k": [1.01, 1.12, 1.01], "by_temperature_w_per_m_k": {"100 K": 0.436, "150 K": 0.657, "200 K": 0.829, "250 K": 0.955, "300 K": 1.05, "400 K": 1.16, "500 K": 1.23, "600 K": 1.27}}, "dielectric_response": {"method": "Perturbation theory in r²SCAN+rVV10 by our DFT code, on a shifted 2×2×2 mesh, with the ions' part from the harmonic modes at Γ. One soft mode can dominate that part in a cell.", "known_error": "These weren't themselves checked against measurements. In 356 oxide cells both constants were a median 2% above those of a method in VASP, whose static constant erred by about 25% against measured oxides. That one was 1.6 to 1.8 times too high for five of nine films with much La or Zr, and only 0.4 to 0.6 of the four highest measured constants, those of Nb₂O₅, SrTa₂O₆, LaLuO₃ and a bismuth borate.", "electronic_dielectric_constant": 4.55, "static_dielectric_constant": 20.6, "mean_born_charges_e": {"Al": 3.1, "Hf": 5.03, "O": -2.38, "Ti": 4.63, "Zr": 5.21}}, "run_times": ["r²SCAN+rVV10 relaxation, perturbation theory with a field and Allen–Feldman sums in our DFT code (100 atoms): 553 s on 16 vCPUs (AMD EPYC)."]}